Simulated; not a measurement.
{"formula": "NaAgMnI4", "space_group": "I-4", "property": "orbital make-up of the electronic states", "method": {"name": "r²SCAN+U+rVV10 (U = 1.7 eV on Mn), with Löwdin's projections of the states", "program": "our DFT code", "known_error": "In our tests on eleven compounds of Cr to Ni, VASP's U, which acts on other orbitals than our DFT code's, gave the d states 1 to 9 points more of the valence edge, in one made the lowest empty state another band's, and moved the d states' centre up by up to 0.4 eV and the anion's p down by up to 0.6 in the five where those were compared, while another choice of orbitals often changes a share by 10 to 60% of itself."}, "notes": ["Our DFT code projects the states on free atoms' orbitals, made orthogonal by Löwdin's method, and our own script averages over energy, so counts and shares are approximate.", "A shell's centre is the mean energy of the middle 80% of its filled states, over all its element's atoms, and its marks are the means around their 10% and 90% points. Its count includes its share of the bonds, so a formally empty shell has one too.", "Energies are from the valence-band top, and states are counted down to −12 eV, or −17 for I 5p. A shell may have gaps between its marks, so its centre is a mean and needn't be a level. Weight in a distant band can pull a mark far out, and the centre too.", "The U lowers the filled states of the shell that it acts on and raises the empty ones, so these figures depend on its size.", "The shares of the highest filled and the lowest empty state are means over any states that are degenerate with them. Those within 0.3 eV can differ, since a flatter band nearby can outweigh that state.", "These states are calculated without spin–orbit coupling, which would split I 5p.", "The remaining notes are on the crystal's structure and ground state.", "In our tests on five chlorides and bromides, the gap in r²SCAN with a U was up to 1.5 eV too narrow.", "With spin–orbit coupling a gap in r²SCAN+U+rVV10 is usually too narrow, so it needn't be nearer the real one than the gap without.", "r²SCAN+U+rVV10 can choose the wrong magnetic order, or give one to a crystal that really has none."], "caution": "Some of these results are doubtful; see the notes after them.", "values": {"filled_shells": {"Ag 4d": {"electrons_per_atom": 9.9, "centre_eV": -2.57, "lower_mark_eV": -3.3, "upper_mark_eV": -0.8}, "Mn 3d": {"electrons_per_atom": 5.3, "centre_eV": -3.8, "lower_mark_eV": -4.2, "upper_mark_eV": -1.6}, "I 5p": {"electrons_per_atom": 5.6, "centre_eV": -1.76, "lower_mark_eV": -3.4, "upper_mark_eV": -0.5}}, "shares_within_0.3_eV_of_the_valence_band_top_percent": {"I 5p": 77, "Ag 4d": 17, "Mn 3d": 5, "the rest": 2}, "shares_within_0.3_eV_of_the_conduction_band_bottom_percent": {"Mn 3d": 17, "I 5p": 10, "the rest": 73}, "shares_of_the_highest_filled_state_percent": {"I 5p": 79, "Ag 4d": 15, "Mn 3d": 5, "the rest": 1}, "shares_of_the_lowest_empty_state_percent": {"I 5p": 8, "the rest": 91}, "other_spins_edge_below_the_valence_band_top_eV": 0.33, "other_spins_edge_above_the_conduction_band_bottom_eV": 0.22, "top_and_bottom_have_opposite_spins": false}, "structure": {"cell": {"a": 6.698, "c": 11.973}, "sites": [["Na", "2a", 0, 0, 0], ["Ag", "2c", 0, 0.5, 0.25], ["Mn", "2b", 0, 0, 0.5], ["I", "8g", 0.2169, 0.2425, 0.6358]], "relaxed_in": "r²SCAN+U+rVV10 (U = 1.7 eV on Mn)", "starting_structure": "a calculated one, made by putting other elements into a structure from the Materials Project or the Crystallography Open Database and relaxing it with the learned potential PET-OMat"}, "ground_state": {"method": "r²SCAN+U+rVV10", "program": "our DFT code", "energy_above_hull_meV_per_atom": 67, "magnetic_order": "ferromagnetic", "kind_of_order_is_decided_in_this_method": false}, "notes_on_the_results": {"notes": ["The rest of the states lies in shells that aren't named, such as most elements' outer s, or in no orbital, as between the atoms. At the conduction-band bottom it is so large that the named shells are a poor description. Most metals' empty p shells aren't projected on, so their neighbours' counts and shares take in part of that weight.", "The remaining notes are on the crystal's structure and ground state.", "The magnetic order is undecided, since the lowest states are too close to rank with confidence.", "The gap depends on the order: in r²SCAN+U+rVV10 and on the same k-points, another state, with opposed spins and no net moment, has a gap that is 0.29 eV wider."]}, "run_times": {"this_property": ["Our DFT code, r²SCAN+U+rVV10 single point with density of states (7 atoms, 5×5×5 k-mesh, 10×10×10 k-mesh for the density of states, spin-polarised): 73 s on 16 vCPUs (Intel Xeon)."]}}